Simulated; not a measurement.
{"step": "CoCp(CO)2* → Co(cyclo[CCHCHCHCH])(CO)2* + H*", "covered_by": "Co*, 32 in the cell, or 20.5 a nm²", "abbreviations": {"Cp": "cyclopentadienyl, C5H5"}, "face": "CoSi(100)", "about": "Part of a network of reactions for the thermal atomic layer deposition of CoSi on itself. The slab was cut from the crystal at rev-vdW-DF2's lattice (a = 4.419 Å), and is 7.5 Å thick, with its lowest 50% of atoms held and Co and Si outermost. In rev-vdW-DF2 it had the lowest surface energy, by only 1 to 3%, of 29 endings of 6 low-index faces that aren't polar, each in its smallest cell, at chemical potentials midway between those of the film's equilibria with its two neighbouring solids. In rev-vdW-DF2's tests of this slab with Cl, CO and an adatom, a finer k-mesh than the energies' moved an energy of adsorption by up to 0.008 eV (0.5%), a wider cell (where the site was the same) by 0.005 eV (0.3%), and more held layers by 0.01 eV (0.7%), where the percentages are of those energies' mean size. The clean slab has no moment in rev-vdW-DF2, but r²SCAN+rVV10 has a magnetic state that is 20 meV an atom lower, which isn't used.", "method": "Plane-wave PAW DFT in our DFT code. rev-vdW-DF2 made the structures and vibrations, from starts that learned potentials proposed, and r²SCAN+rVV10, optB88-vdW and RPBE are single points on those structures. optB88-vdW is close kin to rev-vdW-DF2, so their agreement shows little. RPBE has no dispersion, so it binds large fragments too weakly, to the slab and to each other. A star marks what is adsorbed. Energies are electronic, with no zero-point energy unless they say so. PET-MAD ran with D3 dispersion. The slab is Co64Si64, with its lowest 64 atoms held, in a cell of 1.56 nm² by 25 Å, with a dipole correction. Its k-mesh is 2×2 shifted for structures and 2×2 shifted for energies, which are extrapolated from a Gaussian smearing of 0.2 eV. Each energy had a search for lower electronic states. rev-vdW-DF2's also tested for a magnet, and the other methods have spin only where it found one. In a bond or a structure the slab's atoms are marked (s) and the layer's (l), and z is from the slab's highest atom under the layer alone. Atoms count as bonded within 1.22 times the sum of their covalent radii plus 0.1 Å, and hollows of different stacking aren't told apart. Wavenumbers are with the slab held still, so by the reduced mass the stretch of a bond to one of its atoms is too low, by up to about half where that atom is much the lighter. The layer is held still too, so the stretch of a heavy atom's bond to one of its light atoms can be several times too low. The layer serves as the surface. Its atoms stay near their places in the lowest arrangement found in which all touch the slab, and none of the slab's moves by over about 1.8 Å. Each energy is taken against that layer alone. Whatever the equation names is added to the whole layer. Whether such a layer would form, or last at a process's temperature, isn't tested here. Each reactant and product is at its lowest found, in a cell of its own with the whole layer.", "the_layer_alone_in_rev-vdW-DF2": {"copies_by_their_bonds": {"Co to 1 Co and 1 Si": 16, "Co to 2 Co and 3 Si": 8, "Co to 3 Co and 2 Si": 8}, "contacts_of_bonding_length_between_copies": {"Co–Co": 96}}, "search": "The learned potential PET-MAD began 18 scans and 40 guesses with the bonds half made, and refined the lowest. DFT tried 3 of its lowest paths, and a lower one may exist. Moves between sites are taken to be faster than the step.", "known_errors": ["Against 15 barriers of small molecules on Ru, Rh, Ir and NiAl, derived from measurements (three are those of functionals that match molecular beams, one of them RPBE), the mean absolute error was 0.41 eV (46% of the mean size) in rev-vdW-DF2, 0.50 (55%) in r²SCAN+rVV10, 0.35 (39%) in optB88-vdW and 0.16 (18%) in RPBE. On average rev-vdW-DF2 put the 7 from the gas 0.56 eV (77%) too low, the 5 splittings on the surface 0.29 eV (31%) too low and the 3 recombinations 0.28 eV (22%) too high. In rev-vdW-DF2, 29 differences between them of over 0.2 eV (0.87 on average) were 58% off, and 86% had the right sign. So rev-vdW-DF2 missed our pass mark (0.2 eV and 25%, with differences under 50% off and 85% right in sign). RPBE met it. Trends between faces are barely tested. No measured case had a halogen, a precursor or a large ligand, or was on Mo or a silicide.", "In all 26 whole reactions that were checked against tabulated enthalpies (of metal halides, carbonyls and RuO₄), all four methods put the way from the gaseous precursor to the film too far uphill, by a mean 1.6 to 1.9 eV a molecule (47% to 57% of the mean size). Their spread doesn't show this error, and how it's shared among the steps is unknown.", "That check is of clean faces. Among spectators only two values were checked, water's binding among O on Ru and CO's barrier to burning among O on Rh (with 0.44 of a layer, against the measured 0.5), and the mean absolute error was 0.18 eV (20% of the mean size) in rev-vdW-DF2, 0.33 (37%) in r²SCAN+rVV10, 0.18 (21%) in optB88-vdW and 0.27 (30%) in RPBE. These are too few for a pass.", "A lower arrangement may exist. A fragment that is no step's reactant has seldom had such a start.", "Of 161 random states and tops on covered faces, a search twice as long from another seed found one lower by over 0.1 eV for 29 (18%), by 1.12 eV at most, and only a higher one for 25. It found one for 1 of the 2 that had none.", "In 14 random cases with no spin in the narrower cells, VASP's r²SCAN+rVV10 gave the saddles' heights over their two ends within 0.008 eV of this program's on average (1.0% of their mean size), and 0.04 eV at worst."], "outcome": "The top is a saddle that was converged on DFT's forces, with a negative curvature along its mode. DFT relaxations from its two sides gave the structures before and after it. Those could stop at 0.05 eV/Å, so either may be a shelf and no true minimum.", "top_above_the_reactants_eV": {"covered": {"optB88-vdW": 0.63, "RPBE": 0.97}, "clean": {"rev-vdW-DF2": 0.12, "r²SCAN+rVV10": 0.07, "optB88-vdW": 0.24, "RPBE": 0.34}}, "top_above_the_free_molecule_eV": {"covered": {"rev-vdW-DF2": -2.79, "optB88-vdW": -2.46, "RPBE": 0.22, "signs": "differ, but only by RPBE's"}, "clean": {"rev-vdW-DF2": -2.1, "r²SCAN+rVV10": -2.43, "optB88-vdW": -2.03, "RPBE": -0.45}}, "rise_of_the_top_from_the_clean_face_eV": {"optB88-vdW": -0.44, "RPBE": 0.67, "signs": "differ, but only by RPBE's"}, "rates": {"about": "By transition-state theory, at kT/h over the highest in free energy of the top and the two sides, with no tunnelling, diffusion or count of equivalent paths. Where two fragments meet, a constant is per site, and is to be multiplied by both coverages. The adsorbate's atoms vibrate harmonically on a rigid slab, with imaginary modes and those under 50 cm⁻¹ raised to that, which understates the entropy of what is loosely bound. They leave out the layer's own vibrations and the entropy of its arrangements. The products apart have no energy here, so no rise to them is counted.", "°C": [200, 300, 400], "forward": {"rev-vdW-DF2_zero_point_change_to_the_top_eV": -0.17, "rev-vdW-DF2_prefactor_over_the_top_at_300_°C_per_s": "9.0e+11", "log10_rate_constant_per_s": {"rev-vdW-DF2": [8.0, 8.7, 9.3], "r²SCAN+rVV10": [9.7, 10.2, 10.5], "optB88-vdW": [7.0, 7.9, 8.6], "RPBE": [3.4, 4.9, 6.0], "range": [6.3, 5.3, 4.5], "range_without_RPBE": [2.7, 2.3, 1.9]}}, "from_the_gas": {"about": "Of an ideal gas that is trapped at every collision, and then either leaves or takes this step, on 15 sites a nm².", "collisions_per_site_and_s_at_10_Pa": [6000.0, 5500.0, 5000.0], "log10_chance_per_collision": {"rev-vdW-DF2": [0.0, 0.0, 0.0], "r²SCAN+rVV10": [0.0, 0.0, 0.0], "optB88-vdW": [0.0, 0.0, 0.0], "RPBE": [-6.1, -6.1, -6.0], "range": [6.1, 6.1, 6.0], "range_without_RPBE": [0.0, 0.0, 0.0]}}}, "in_rev-vdW-DF2": {"apart": {"CoCp(CO)2*": "Co to 5 Co; C to 1 Co (×3); C to 2 Co (×2); C to 3 Co; O to 1 Co"}, "along_the_path": {"before": {"eV_against_the_top_on_the_structures_mesh": -0.57, "parting_C8–H9_Å": 1.09, "bonded": "Co to 4 Co; C to 1 Co (×3); C to 3 Co (×2); O to 1 Co (×2)"}, "top": {"eV_against_the_top_on_the_structures_mesh": 0.0, "parting_C8–H9_Å": 1.69, "bonded": "Co to 4 Co; C to 1 Co; C to 3 Co (×3); H to 2 Co; C to 2 Co; O to 1 Co (×2)"}, "after": {"eV_against_the_top_on_the_structures_mesh": -0.26, "parting_C8–H9_Å": 2.51, "bonded": "Co to 4 Co; C to 1 Co (×2); C to 3 Co (×3); H to 3 Co; O to 1 Co (×2)"}}, "at_the_top": {"bonds_to_the_slab_Å": {"Co1–Co(l)": [2.35, 2.43, 2.45, 2.53], "C6–Co(l)": [2.0], "C8–Co(l)": [1.89, 2.06, 2.34], "H9–Co(l)": [1.57, 1.8], "C10–Co(l)": [1.99, 2.34], "C12–Co(l)": [1.92, 1.96, 2.27], "O13–Co(l)": [1.96], "C14–Co(l)": [1.88, 2.1, 2.24], "O15–Co(l)": [2.02]}, "own_bonds_Å": {"Co1–C2": 2.05, "Co1–C4": 2.15, "C2–C4": 1.43, "C4–C6": 1.47, "C6–C8": 1.47, "C2–C10": 1.48, "C8–C10": 1.46, "Co1–C12": 1.93, "C12–O13": 1.26, "Co1–C14": 1.94, "C14–O15": 1.26}, "bader_charge_e": -1.81, "bader_charges_e": {"Co1": 0.43, "C2": -0.11, "C4": -0.11, "C6": -0.15, "C8": -0.27, "C10": -0.2, "C12": 0.32, "O13": -1.07, "C14": 0.28, "O15": -1.09}, "work_function_eV": {"the_layer_alone": 5.01, "with_it": 4.74}, "moment_of_the_cell_μB": {"the_layer_alone": 54.99, "with_it": 49.84}, "wavenumbers_cm-1": "532i 107 136 149 169 172 185 208 213 232 289 294 314 328 341 361 382 401 403 428 526 551 578 666 750 756 768 794 860 934 984 992 1034 1097 1203 1227 1281 1331 1339 1349 1515 2699 3046 3099 3113", "structure_Å": "Co1 0.00 0.00 3.38; C2 1.60 0.05 4.67; H3 1.50 -0.78 5.37; C4 0.94 1.32 4.80; H5 0.22 1.56 5.57; C6 1.70 2.35 4.07; H7 1.79 3.38 4.43; C8 2.77 1.63 3.36; H9 4.22 2.44 3.06; C10 2.78 0.24 3.79; H11 3.72 -0.34 4.01; C12 0.10 -1.92 3.22; O13 0.69 -2.78 3.93; C14 -1.49 1.19 3.04; O15 -1.76 2.26 3.66; Co(l) -2.20 -0.31 2.16; Co(l) -0.46 1.05 1.22; Co(l) 1.89 0.35 2.02; Co(l) 0.46 -1.35 1.42; Co(l) 1.04 2.72 2.21; Co(l) 3.59 1.96 1.69; Co(l) 5.05 3.68 2.04; Co(l) 4.21 -0.53 2.12; Co(l) -1.41 -2.55 2.13; Co(l) 1.18 -3.67 2.25; Co(l) -2.77 1.95 1.36; Co(l) -1.33 3.59 2.20"}}, "notes": ["CoCp(CO)2* is bound differently on the clean face (Co to 1 Co and 1 Si; C to 1 Co), so the two faces' values are of unlike states.", "The two faces' tops are bound in unlike ways, so their difference includes a change of path."], "doubts": ["Some of these results are doubtful; see the notes after them."], "notes_on_the_results": {"doubts": ["CoCp(CO)2* has a moment, but r²SCAN+rVV10 would make the whole slab a magnet. So that method ran without spin, and its energy includes rev-vdW-DF2's change with spin, of -5.40 eV.", "CoCp(CO)2* has a moment in RPBE that differs from rev-vdW-DF2's by over 2 μB, so that energy may include the slab's own magnetism.", "CoCp(CO)2* has a pose 0.51 eV lower in rev-vdW-DF2 that counts as broken, though its Co–C distance is only 2.57 Å, so its energy depends on where a bond is taken to end.", "CoCp(CO)2* has a ring that lies on the surface, and holds its Co by only one carbon, so it's well on the way to splitting.", "In rev-vdW-DF2 3 of 4 starts of CoCp(CO)2* didn't stay as they were. The lowest of those became CoCp(CO)* + CO*, 0.51 eV below the given state, which may be short-lived.", "On PET-MAD 47 of 112 starts of CoCp(CO)2* broke up, so it may split as it lands. Its state is only the lowest that stayed whole.", "The top has a moment, but r²SCAN+rVV10 would make the whole slab a magnet. So that method ran without spin, and its energy includes rev-vdW-DF2's change with spin, of -5.22 eV.", "The top has a moment in RPBE that differs from rev-vdW-DF2's by over 2 μB, so that energy may include the slab's own magnetism.", "The layer alone has a moment, but r²SCAN+rVV10 would make the whole slab a magnet. So that method ran without spin, and its energy includes rev-vdW-DF2's change with spin, of -6.51 eV."]}, "run_times": ["a search for a fragment's layers with the learned potential PET-MAD (165 atoms): 9,446 s on 16 vCPUs (AMD EPYC).", "anneals by molecular dynamics, and relaxations with a learned potential, and not DFT (160 atoms): 124 s on one shared H100.", "relaxations with a learned potential, and not DFT (160 atoms): 2 s on one shared H100.", "rev-vdW-DF2 relaxation of a slab in our DFT code, 4 runs (160 atoms): 483 to 549 s each on 16 vCPUs (AMD EPYC).", "rev-vdW-DF2 single point on a slab in our DFT code, with a search for lower electronic states, 6 runs (160 to 175 atoms): 61 to 3,153 s each on 16 vCPUs (AMD EPYC, Intel Xeon).", "a search for a fragment's poses with the learned potential PET-MAD (175 atoms): 3,687 s on 16 vCPUs (AMD EPYC).", "a search for a step's saddles with the learned potential PET-MAD (175 atoms): 3,607 s on 16 vCPUs (Intel Xeon).", "rev-vdW-DF2 search for a saddle and its ends in our DFT code, with the learned potential PET-MAD choosing the steps (175 atoms): 11,616 s on 16 vCPUs (AMD EPYC).", "r²SCAN+rVV10 single point on a slab in our DFT code, with a search for lower electronic states, 2 runs (160 to 175 atoms): 313 to 341 s each on 16 vCPUs (AMD EPYC).", "optB88-vdW single point on a slab in our DFT code, with a search for lower electronic states, 2 runs (160 to 175 atoms): 1,031 to 1,968 s each on 16 vCPUs (AMD EPYC).", "RPBE single point on a slab in our DFT code, with a search for lower electronic states, 2 runs (160 to 175 atoms): 1,795 to 1,962 s each on 16 vCPUs (AMD EPYC, Intel Xeon).", "rev-vdW-DF2 force constants of an adsorbate by finite differences in our DFT code, 3 runs (175 atoms): 3,272 to 3,823 s each on 16 vCPUs (Intel Xeon)."]}